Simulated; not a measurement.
{"formula": "Na2MnGeO4", "space_group": "Pc", "property": "surface energy and band edges", "of": {"face": "(1 0 -1)", "terminations": ["O, with Na2MnGe at 1.80 Å beneath it as cut", "O, with 2 O at 0.23 Å beneath it as cut"]}, "method": {"name": "r²SCAN+U (U = 1.7 eV on Mn) on a slab", "program": "dft"}, "notes": ["The cut breaks 9.8 Na–O (2.25 to 2.34 Å) and 4.9 Mn–O (2.03 to 2.06 Å) bonds per nm², for the two new faces together.", "The slab's two sides differ, so its energy and stress are their means, and any pair of numbers is in the order of the terminations.", "With a U, the d or f electrons at a face may have several states, and no other was sought.", "The slab is bare and stoichiometric. A learned potential (PET-OMat) chose its cut.", "The remaining notes are on the crystal's structure and ground state.", "In our tests on oxides of divalent Mn or Ni, the gap in r²SCAN with a U was mostly too narrow, by up to 1.8 eV.", "r²SCAN+U can choose the wrong magnetic order, or give one to a crystal that really has none."], "caution": "Some of these results are doubtful; see the notes after them.", "values": {"mean_surface_energy_J_per_m2": null, "ionisation_energy_eV": null, "electron_affinity_eV": null}, "structure": {"cell": {"a": 5.41, "b": 5.768, "c": 8.92, "beta": 127.16}, "sites": [["Na", "2a", 0, 0.1676, 0], ["Na", "2a", 0.2529, 0.3226, 0.7555], ["Mn", "2a", 0.7383, 0.32, 0.2478], ["Ge", "2a", 0.4872, 0.1813, 0.5021], ["O", "2a", 0.1435, 0.1995, 0.4823], ["O", "2a", 0.4131, 0.3004, 0.2967], ["O", "2a", 0.5941, 0.1125, 0.0217], ["O", "2a", 0.7799, 0.336, 0.7054]], "relaxed_in": "r²SCAN+U (U = 1.7 eV on Mn)", "starting_structure": "a calculated one from the Open Quantum Materials Database", "slab": {"atoms": 96, "thickness_A": 16.2, "surface_cell": {"a": 9.15, "b": 9.15, "gamma": 101.9}}}, "ground_state": {"method": "r²SCAN+U", "program": "dft", "energy_above_hull_meV_per_atom": 0, "magnetic_order": "antiferromagnetic"}, "notes_on_the_results": {"notes": ["As cut, the slab has an electric field inside, from a polar cut or from charge that passes between its sides, and it wasn't relaxed. Another termination of this face needn't have one. Such a field tilts a slab's levels, and makes its energy depend on its thickness. So its figures are unreliable, and none is given as a value."], "on_the_method": {"known_error": "None applies, since it gives no value."}}, "run_times": {"this_property": ["The learned potential PET-OMat, first guess at the structure, which DFT may not use (32 atoms): 11 s on 4 vCPUs (AMD EPYC).", "The learned potential PET-OMat, screening and relaxations of candidate slabs, 5 runs: from 2.1 min (at most 96 atoms, 1 face) to 7.8 min (at most 200 atoms, 5 faces) on 16 vCPUs, summing to 22 min.", "r²SCAN+U relaxation in a fixed cell, 4 runs (4 k-points, spin-polarised, cell with vacuum, 5 steps): from 33 s (64 atoms) to 4.2 min (160 atoms) on 16 vCPUs (AMD EPYC), summing to 8.1 min.", "r²SCAN+U single point, 22 runs (spin-polarised): from 26 s (32 atoms, 36 k-points) to 18 min (96 atoms, 36 k-points, cell with vacuum) on 16 vCPUs (AMD EPYC), summing to 1.9 h.", "r²SCAN+U single point, 2 runs (160 atoms, spin-polarised, cell with vacuum): 20 min (30 k-points) and 21 min (35 k-points) on 32 vCPUs (AMD EPYC).", "r²SCAN+U single point with band energies, 3 runs (spin-polarised): from 15 s (32 atoms, 16 k-points, bands at 1 k-point) to 13 min (160 atoms, 6 k-points, bands at 14 k-points, cell with vacuum) on 16 vCPUs (AMD EPYC), summing to 18 min.", "HSE06 single point, 3 runs (spin-polarised): from 47 s (32 atoms, 16 k-points) to 7.9 min (96 atoms, 4 k-points, cell with vacuum) on 16 vCPUs (AMD EPYC), summing to 11 min.", "Together these used 68 vCPU-hours.", "These runs were for 7 cuts of its faces together."]}}